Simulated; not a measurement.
{"formula": "AuRh2Te4", "space_group": "C2/m", "property": "plasma frequency and Fermi velocity", "method": {"name": "r²SCAN", "program": "The DFT code and BoltzTraP2 26.3.1", "known_error": "In our tests on 28 metals, its plasma frequencies missed the measured ones by 13% in the median and were mostly too high, most of all in the magnets Fe and FeSn, at 1.7 and 2.6 times the measured."}, "notes": ["BoltzTraP2 interpolated the bands from 2684 irreducible k-points. The sums over the Fermi surface are at 300 K, without spin–orbit coupling. The plasma frequency is Drude's, unscreened. All electrons are taken to have one mean free path λ, which isn't calculated. Correlations that make electrons heavier are left out."], "structure": {"cell": {"a": 13.443, "b": 4.168, "c": 7.013, "beta": 119.94}, "sites": [["Au", "2a", 0, 0, 0], ["Rh", "4i", 0.2472, 0, 0.2394], ["Te", "4i", 0.1407, 0, 0.7963], ["Te", "4i", 0.36, 0, 0.6838]], "relaxed_in": "r²SCAN", "starting_structure": "a calculated one from the Alexandria database"}, "values": {"plasma_frequency_eV": 3.03, "rms_fermi_velocity_1e5_m_per_s": 4.84, "resistivity_times_mean_free_path_1e-16_ohm_m2": 30.5, "lowest_plasma_frequency_eV": 2.11, "highest_plasma_frequency_eV": 3.54, "resistivity_times_mean_free_path_along_best_axis_1e-16_ohm_m2": 24.4, "resistivity_times_mean_free_path_along_worst_axis_1e-16_ohm_m2": 54.6}, "ground_state": {"method": "r²SCAN", "program": "dft", "energy_above_hull_meV_per_atom": 110, "magnetic_order": "none"}, "notes_on_the_results": {"notes": ["The plasma frequency is 3.54 eV along b, 3.23 at 20° from the normal to the ab plane and 2.11 along [10−1], with a root mean square of 3.03. On their own k-mesh, these sums have 0.36 states per eV and atom at the Fermi level.", "The resistivity times λ is 24.4 × 10⁻¹⁶ Ω m² along b, 25.6 at 23° from the normal to the ab plane and 54.6 at 3° from [10−1], with a harmonic mean of 30.5."]}, "run_times": {"this_property": ["r²SCAN single point with band energies, 8 runs (7 atoms, 288 k-points): from 14 s (bands at 137 k-points) to 41 s (bands at 320 k-points) on 16 vCPUs (Intel Xeon), summing to 3.5 min.", "BoltzTraP2, band interpolation and Boltzmann transport, 4 runs (7 atoms): from 5 s (6 bands, 137 irreducible k-points) to 36 s (6 bands, 2,684 irreducible k-points) on 4 vCPUs (AMD EPYC), summing to 53 s.", "Together these used 60 vCPU-minutes."]}}